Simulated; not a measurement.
{"formula": "ScPt", "space_group": "Pm-3m", "property": "a structure, formation energy and energy above competing phases from up to four learned potentials", "method": {"name": "a look by learned potentials, starting from the crystal as relaxed in r²SCAN", "program": "UPET 0.3.1; MACE 0.3.16; ASE 3.30", "run_in": "the learned potential PET-MAD", "as_run": ["Learned potentials relaxed the crystal again, with its symmetry kept, so the structure and all values here come from their relaxations and not from DFT's. They give no moments and no gap. This is PET-MAD's structure."], "in_general": "Up to four learned potentials, and not DFT, relax the crystal, its elements and its likeliest competing phases: PET-MAD 1.6 and PET-OMATPES, which learned r²SCAN, and PET-OMat and MACE-MPA-0, which learned PBE. The first that suits it gives the values. None has dispersion or tells magnetic orders apart. For nine in ten dense, nonmagnetic crystals, volume was within 1% of r²SCAN's, and energy above competing phases within 25 meV per atom. ASE relaxes each structure, and our own scripts compare their energies. A gas is taken as a solid, with a fixed correction to r²SCAN's gas in the potentials that learned that functional."}, "notes": ["potential | learned from | space group | volume (Å³ per atom) | formation energy (eV per atom) | height above the lowest mixture (meV per atom) | height above the formula's lowest other listed structure (meV per atom)", "Fixed settings of the potentials' relaxations of a crystal and its competing phases, unless a run says otherwise: BFGS moves the atoms and the cell together, in steps of up to 0.15 Å, until the forces are under 0.003 eV/Å or ten energies in a row lie within 0.04 meV per atom. It stops after 300 steps, or fewer in a cell of over 20 atoms, and has then settled only if its energy moved by under 2 meV per atom in the last fifth of those steps."], "values": {"volume_in_a_learned_potential_at_its_own_relaxed_structure_in_Å³_per_atom": 17.65, "formation_energy_in_a_learned_potential_at_its_own_relaxed_structures_in_eV_per_atom": -1.319, "energy_above_competing_phases_in_a_learned_potential_at_its_own_relaxed_structures_in_meV_per_atom": 26}, "structure": {"cell": {"a": 3.285}, "sites": [["Sc", "1a", 0, 0, 0], ["Pt", "1b", 0.5, 0.5, 0.5]], "relaxed_in": "r²SCAN", "starting_structure": "a measured one from the Crystallography Open Database"}, "notes_on_the_results": {"notes": ["Learned potentials relaxed the crystal again, with its symmetry kept, so the structure and all values here come from their relaxations and not from DFT's. They give no moments and no gap. This is PET-MAD's structure.", "Relaxed ScPt: space group Pm-3m, 2 atoms in the primitive cell, 17.65 Å³ per atom, 11.29 g/cm³", "{\"group\": \"Pm-3m\", \"cell\": {\"a\": 3.28}, \"sites\": [[\"Sc\", \"1a\", 0, 0, 0], [\"Pt\", \"1b\", 0.5, 0.5, 0.5]]}", "Neighbours: Sc has 8 Pt at 2.84 Å and 6 Sc at 3.28 Å. Pt has 8 Sc at 2.84 Å and 6 Pt at 3.28 Å.", "PET-MAD | r²SCAN | Pm-3m | 17.65 | −1.319 | −50 | 26", "PET-OMATPES | r²SCAN | Pm-3m | 17.80 | −1.315 | −74 | 6", "PET-OMat | PBE | Pm-3m | 18.08 | −1.212 | −61 | 12", "MACE-MPA-0 | PBE | Pm-3m | 17.89 | −1.232 | −71 | −14", "Each potential's energies are on its own scale. It relaxed the elements too, and the listed phases that were likeliest to compete: 5 compounds of other formulas and 2 other structures of this formula. In PET-MAD the energy above these competing phases is 26 meV per atom, which is the height above the lowest other listed structure.", "In PET-MAD, PET-OMat and MACE-MPA-0, the lowest mixture is 56% Sc₅Pt₄ (structure by analogy, space group Pnma) and 44% Sc₃Pt₄ (structure by analogy, space group R-3), by atoms. In PET-OMATPES, it is 61% Sc₆Pt₅ (from Alexandria, space group Immm) and 39% Sc₃Pt₄ (structure by analogy, space group R-3), by atoms. In each potential, the formula's lowest other listed structure is ScPt (from OQMD, space group Cmcm).", "Relaxing the crystal took 2 steps in PET-MAD, 2 steps in PET-OMATPES (from PET-MAD's result), 2 steps in PET-OMat and 2 steps in MACE-MPA-0."]}, "run_times": {"this_calculation": ["The learned potentials MACE-MPA-0, PET-MAD, PET-OMat and PET-OMATPES, relaxation in each, 12 runs: from 21 s (11 atoms) to 99 s (36 atoms) on 4 vCPUs, summing to 10 min."]}}